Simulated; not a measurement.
{"formula": "La2CuSiN", "space_group": "P2_1/m", "property": "relaxed structure and formation energy", "method": {"name": "r²SCAN", "program": "dft", "known_error": "On compounds other than oxides and halides in our tests, it missed measured formation enthalpies by 0.06 eV per atom and volumes by 1.6% on average. Its competing phases and elements may have used any of our builds. Put on one zero, their energies agreed within 0.13 meV per atom in nine of ten, but about one magnetic run in fifty ended in another state."}, "notes": ["A learned potential took the relaxation's first steps, and DFT finished it. No distortion of lower symmetry was looked for, except any that an order of spins or orbitals brings, so the crystal may be unstable against one.", "The hull is built from a list of measured and predicted phases of these elements, in the same method. Most of those were relaxed by a learned potential and then loosely by DFT, which in a few left the potential's cell as it was.", "In our tests the cohesive energies of 22 transition metals missed by 0.4 eV per atom on average, and a compound carries its elements' errors in proportion.", "The states at the Fermi level are averaged over about 0.1 eV.", "A label such as La1 counts that element's sites, in the structure's order.", "The formation energy is relative to double hcp La, fcc Cu, diamond Si and N₂ molecules.", "Our list of phases has no other structure of this formula, so none was compared."], "structure": {"cell": {"a": 6.679, "b": 3.973, "c": 8.342, "beta": 107.62}, "sites": [["La", "2e", 0.2015, 0.25, 0.3873], ["La", "2e", 0.2152, 0.25, 0.962], ["Cu", "2e", 0.536, 0.25, 0.7515], ["Si", "2e", 0.669, 0.25, 0.302], ["N", "2e", 0.8449, 0.25, 0.835]], "relaxed_in": "r²SCAN", "before_relaxation": {"source": "a calculated one from the Alexandria database", "space_group": "P2_1/m", "cell": {"a": 6.72, "b": 3.922, "c": 8.405, "beta": 107.75}, "sites": [["La", "2e", 0.1982, 0.25, 0.3862], ["La", "2e", 0.2145, 0.25, 0.9625], ["Cu", "2e", 0.5364, 0.25, 0.7508], ["Si", "2e", 0.6759, 0.25, 0.3027], ["N", "2e", 0.8457, 0.25, 0.8346]]}}, "values": {"formation_energy_eV_per_atom": -0.922, "energy_above_hull_meV_per_atom": 92, "cohesive_energy_eV_per_atom": 5.16, "band_gap_eV": 0.0, "states_at_fermi_level_per_eV_per_atom": 0.37, "unenhanced_sommerfeld_coefficient_mJ_per_K2_per_mol_of_atoms": 0.86, "density_g_per_cm3": 6.04, "volume_Å3_per_atom": 21.1, "magnetic_order": "none", "dimensions_of_bonding": 3, "is_polar": false, "nearest_neighbours_Å": {"Cu–N": 1.97, "Cu–Si": 2.38, "La–N": 2.38}, "neighbours": {"La1": "2 N at 2.67 Å (96° apart), 3 Cu (2 at 3.10 and 1 at 3.18 Å), 4 Si (2 at 3.17 and 2 at 3.41 Å) and 5 La (1 at 3.58, 2 at 3.91 and 2 at 3.97 Å)", "La2": "3 N (1 at 2.38 and 2 at 2.72 Å), 3 Cu (1 at 3.15 and 2 at 3.16 Å), 3 Si (2 at 3.23 and 1 at 3.47 Å) and 7 La at 3.58 to 3.97 Å", "Cu": "1 N at 1.97 Å, 2 Si at 2.38 Å and 6 La at 3.10 to 3.18 Å", "Si": "2 Cu at 2.38 Å (113° apart) and 7 La at 3.17 to 3.47 Å", "N": "1 Cu at 1.97 Å and 5 La (1 at 2.38, 2 at 2.67 and 2 at 2.72 Å) [NCuLa₅ octahedron, uneven bonds, angles 82 to 101°]"}, "shortest_distances_of_other_pairs_Å": {"Cu–Cu": 3.97, "Si–Si": 3.97}, "lowest_mixture_of_other_formulas": [{"formula": "LaCuSi", "space_group": "P6_3/mmc", "share_of_atoms": 0.6, "formation_energy_eV_per_atom": -0.669, "structure_is_from": "the Materials Project"}, {"formula": "LaN", "space_group": "I4mm", "share_of_atoms": 0.4, "formation_energy_eV_per_atom": -1.531, "structure_is_from": "our own calculations"}], "energy_above_that_mixture_meV_per_atom": 92}, "notes_on_the_results": {"notes": ["Through its 2 N, La1 shares an edge with 1 La, and corners with 6 La (La–N–La 96 to 166°). Through its 3 N, La2 shares edges with 3 La, and corners with 6 La (La–N–La 94 to 166°). That count leaves out Cu and Si.", "The LaN in the mixture lies 12 meV per atom below a measured form, which is in space group Fm-3m (COD 1537959).", "No lower state came from starting with parallel spins."]}, "run_times": {"relaxation_and_ground_state": ["The learned potential PET-MAD, first guess at the structure, which DFT may not use (10 atoms): 13 s on 4 vCPUs (AMD EPYC).", "r²SCAN single point, 2 runs (10 atoms): 10 s (144 k-points, light settings) and 25 s (50 k-points, spin-polarised) on 4 vCPUs.", "r²SCAN single point, 3 runs (10 atoms): from 7 s (144 k-points, spin-polarised, light settings) to 11 s (420 k-points) on 16 vCPUs (AMD EPYC), summing to 26 s.", "r²SCAN relaxation (10 atoms, 192 k-points, 6 steps): 31 s on 16 vCPUs (Intel Xeon).", "r²SCAN single point with band energies (10 atoms, 200 k-points, bands at 311 k-points): 20 s on 16 vCPUs (Intel Xeon).", "Together these used 24 vCPU-minutes."]}}